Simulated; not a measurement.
{"formula": "CuInAl4S8", "space_group": "R3m", "property": "band gap", "method": {"name": "HSE06, without phonons or spin–orbit coupling, but for the values that name the coupling", "program": "dft", "known_error": "In our tests on 80 compounds of Cu or Ag, HSE06 missed the measured gap by 0.35 eV on average, and was usually too narrow."}, "structure": {"cell": {"a": 7.128, "c": 17.661}, "sites": [["Cu", "3a", 0, 0, 0], ["In", "3a", 0, 0, 0.3699], ["Al", "3a", 0, 0, 0.7504], ["Al", "9b", 0.1571, 0.8429, 0.21], ["S", "3a", 0, 0, 0.1311], ["S", "3a", 0, 0, 0.6179], ["S", "9b", 0.1605, 0.8395, 0.4658], ["S", "9b", 0.1705, 0.8295, 0.9499]], "relaxed_in": "r²SCAN", "starting_structure": "a calculated one from the Materials Project"}, "values": {"band_gap_eV": 2.02, "gap_type": "direct", "valence_top_at": "Γ", "conduction_bottom_at": "Γ", "least_direct_gap_eV": 2.02, "band_gap_with_spin_orbit_eV": 2.01}, "ground_state": {"method": "r²SCAN", "program": "dft", "energy_above_hull_meV_per_atom": 29, "band_gap_eV": 1.32, "magnetic_order": "none"}, "notes_on_the_results": {"notes": ["The gap with spin–orbit coupling is HSE06's, less the 0.01 eV that the coupling takes from the gap in r²SCAN on this structure."]}, "run_times": {"this_property": ["HSE06 single point with band energies (14 atoms, 4×4×4 k-mesh, bands at 1 k-point): 75 s on 16 vCPUs (Intel Xeon).", "r²SCAN+SOC single point with band energies (14 atoms, 50 k-points, with a search for the band edges over many further k-points): 51 s on 16 vCPUs (AMD EPYC).", "Together these used 34 vCPU-minutes.", "Of these, the runs added for a study of the band edges with spin–orbit coupling (methods run: r²SCAN+SOC) used 14 vCPU-minutes.", "A calculation may also rest on runs that weren't added for it."]}}